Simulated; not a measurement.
{"material": "amorphous SiO₂/largely crystalline HfO₂ with an oxide layer of 75% Ca and 25% Sc", "family": "dipole layers between amorphous silica and largely crystalline hafnia", "design": {"dopant": "Ca", "codopant": "Sc", "share": 25}, "added_cations_1e14_per_cm2": {"Ca": 5.44, "Sc": 1.81}, "method": "Learned potentials made this structure. NEP89 quenched the two films, and PET-MAD relaxed them, and then, with every mass set to 25 u, melted the middle of the stack at 5000 K, held it at 3200 K for 4.5 ps, cooled it to 1400 K in 9 ps and then to 100 K, and relaxed it. r²SCAN at 500 eV (PAW, Γ point, dipole correction) then relaxed it for up to 12 steps, towards 0.12 eV/Å. Atoms tagged 0 stayed where the potentials put them, and those tagged 2 moved as one body. The undoped stacks' and crystalline oxides' values were calculated beforehand in the DFT code, with the same PAW files. A threshold shift is the vacuum step of a blank, which is the same stack with a layer of HfO₂, less this stack's.", "check_against_measurements": "This method missed its check: for six elements, differences between mean shifts were 0.32 V off, where 0.25 was allowed and predicting no change gives 0.44. That supports a large change's direction, and not its size. The other quantities are unchecked. No measured shift was compared for Ca. Measured with Sc alone, in other stacks: −0.05 V for a whole film of its oxide, with fixed charge taken out (Adachi et al., ECS Transactions 11(4), 157, 2007).", "limits": "There is no silicon channel, gate metal or fixed charge, and the layer was put at the interface by hand. The potentials have no explicit long-range electrostatics. PET-MAD's energies favour large dipoles more than r²SCAN's do, so it probably exaggerates differences between layers. The slab's free faces can set its gap. The melt's height is fixed by an assumed volume for each oxide, which the added thickness mostly repeats.", "note": "This is one small glass. Its step scatters from glass to glass by 0.6 to 1.2 V, depending on the layer, so only the mean of many is a prediction. A state's shares are as the DFT code divides it among the atoms, and another division would give other shares.", "zero_of_the_shifts": "The blank only adds HfO₂ to HfO₂, which should shift nothing, yet its vacuum step lies 0.26 ± 0.05 V from that of the stack with no layer, for an unknown cause. So the zero of these shifts is unsure by about that much, and those from the blank were mostly more negative than the measured ones.", "threshold_shift_of_all_cells_V": {"mean": -0.64, "standard_error": 0.078, "cells": 128, "mean_from_the_stack_with_no_layer": -0.376}, "r2SCAN": {"vacuum_step_hafnia_less_silica_eV": -0.838, "slab_gap_eV": 4.161, "highest_filled_state_shares": {"Si": 0.0, "O": 0.93, "Hf": 0.02, "Sc": 0.02, "Ca": 0.02}, "lowest_empty_state_shares": {"Si": 0.11, "O": 0.57, "Hf": 0.11, "Sc": 0.06, "Ca": 0.15}, "threshold_shift_V": -1.563, "largest_force_left_eV_per_angstrom": 0.099, "dopants": {"Ca": {"effective_coordination_number": 4.78, "oxygen_bond_angstrom": 2.376, "share_of_its_oxygens_on_Si": 0.48, "share_of_its_oxygens_on_Hf": 0.56}, "Sc": {"effective_coordination_number": 4.83, "oxygen_bond_angstrom": 2.108, "share_of_its_oxygens_on_Si": 0.45, "share_of_its_oxygens_on_Hf": 0.45}}, "Si_O_Si_bridges": 42, "oxygens_on_one_Si": 12, "O_O_bonds": 0}, "structure_from_the_learned_potentials": {"cell_angstrom": [10.5, 10.5, 28.0], "elements": "Si O O O O O Si Si Si O O Si O O O O Si O Si O O Si Si O O O Si O O Si O O Si Si O Si O Si O O Si Si Si O O O O O Si O O O O O O O O O Si O O O Si O Si O Si O O O Si O Hf Hf Hf O O O O O O O O O O O O Hf Hf Hf O O Hf Hf Hf O Hf Hf O Hf Hf O O O O O Hf O O O Hf Hf O Hf O O O Hf O Hf O O O O O O O O Hf O O O O O O Hf Hf Hf O Hf O O O O O O Sc O O Ca Ca Ca O Ca Sc Ca O O O O Ca", "tags": "11100010111010010101100000010100011110001100100101010010101101101001010122221122211221111112112221212121112211112111221221111222221221212221112211111111111111111", "positions_angstrom": [[9.72, 4.135, 10.875], [7.422, 1.176, 12.996], [6.468, 8.571, 9.439], [1.648, 9.165, 5.448], [3.771, 7.743, 5.07], [7.476, 1.032, 5.711], [3.657, 0.704, 10.929], [8.667, 5.42, 8.124], [9.168, 8.212, 12.466], [0.407, 1.131, 12.587], [8.475, 4.526, 11.908], [5.131, 8.196, 5.857], [0.186, 7.869, 12.789], [7.151, 5.95, 8.004], [3.136, 3.356, 7.013], [8.872, 9.837, 12.363], [9.757, 3.975, 6.102], [9.97, 2.545, 10.529], [4.71, 3.02, 6.985], [4.714, 1.932, 11.12], [1.737, 4.492, 9.074], [0.182, 9.459, 6.064], [2.316, 7.725, 5.766], [6.136, 0.165, 7.733], [9.752, 8.157, 5.727], [8.655, 4.036, 7.29], [6.038, 0.501, 6.174], [2.563, 8.058, 14.414], [9.465, 2.635, 5.296], [2.146, 4.841, 10.648], [4.958, 1.707, 6.047], [1.26, 6.576, 5.347], [10.224, 6.617, 5.912], [7.019, 7.928, 10.83], [2.212, 1.532, 10.742], [6.818, 4.921, 11.737], [6.465, 9.052, 11.943], [5.891, 5.716, 7.015], [1.317, 1.88, 8.315], [0.708, 3.971, 6.819], [4.906, 3.217, 10.149], [3.823, 8.506, 15.364], [0.189, 0.71, 8.474], [9.818, 6.382, 7.483], [2.388, 5.138, 15.548], [0.458, 9.828, 7.64], [9.933, 0.17, 5.348], [6.197, 4.719, 13.178], [9.016, 1.282, 6.064], [3.638, 4.156, 10.635], [6.062, 6.858, 5.841], [0.159, 0.187, 10.001], [9.345, 1.273, 7.685], [4.539, 5.926, 7.907], [3.437, 7.819, 9.641], [2.402, 7.455, 7.376], [9.268, 5.065, 9.597], [9.585, 5.311, 5.174], [0.591, 1.42, 11.059], [6.42, 6.464, 11.19], [4.741, 8.423, 7.428], [7.05, 0.409, 10.339], [5.998, 10.166, 9.273], [5.104, 2.772, 8.53], [7.371, 0.01, 11.931], [5.697, 9.625, 5.351], [1.774, 3.389, 7.884], [2.242, 6.342, 11.161], [5.662, 4.224, 6.416], [6.278, 3.98, 10.526], [3.788, 7.325, 8.183], [4.431, 10.423, 9.69], [4.383, 4.494, 22.49], [7.883, 9.747, 22.508], [6.133, 1.83, 21.393], [7.883, 0.715, 21.116], [5.746, 9.696, 18.419], [6.181, 4.416, 19.096], [6.135, 8.452, 22.878], [4.384, 3.241, 20.905], [7.887, 8.496, 20.923], [6.705, 5.928, 15.644], [1.051, 7.299, 16.914], [6.131, 5.642, 22.923], [6.13, 0.396, 22.929], [8.659, 7.79, 10.913], [6.236, 1.91, 19.238], [0.932, 3.607, 15.617], [3.935, 8.77, 18.747], [6.364, 5.885, 17.721], [6.043, 7.239, 19.263], [4.383, 0.714, 21.108], [9.659, 6.463, 17.239], [1.059, 3.235, 18.865], [4.382, 9.748, 22.505], [0.883, 0.715, 21.109], [0.883, 4.496, 22.496], [7.854, 3.186, 18.735], [4.385, 8.494, 20.922], [6.612, 0.668, 17.218], [7.882, 4.494, 22.494], [10.17, 5.457, 15.243], [2.633, 0.398, 22.926], [1.056, 2.171, 17.169], [6.949, 9.933, 15.676], [0.586, 4.783, 17.586], [2.635, 7.084, 21.402], [9.63, 3.202, 22.869], [9.672, 2.428, 19.261], [9.849, 2.845, 14.648], [4.482, 3.35, 18.755], [2.551, 5.979, 17.484], [9.636, 8.455, 22.879], [7.621, 8.683, 18.9], [8.271, 5.006, 17.802], [2.37, 2.184, 15.102], [7.884, 5.97, 21.11], [9.632, 1.833, 21.397], [8.325, 10.325, 18.064], [9.634, 7.085, 21.404], [2.635, 5.643, 22.923], [3.637, 10.124, 15.585], [2.568, 10.01, 18.071], [9.406, 7.51, 19.008], [2.739, 2.025, 19.188], [2.634, 3.203, 22.861], [0.878, 3.242, 20.912], [9.634, 0.398, 22.93], [2.633, 1.831, 21.392], [7.882, 3.242, 20.908], [4.556, 5.036, 17.224], [9.633, 5.643, 22.924], [0.885, 5.967, 21.109], [3.895, 7.742, 16.864], [0.883, 8.493, 20.922], [7.237, 7.988, 15.222], [0.883, 9.749, 22.504], [6.134, 7.085, 21.402], [6.132, 3.2, 22.862], [2.882, 1.137, 16.846], [2.83, 7.17, 19.213], [2.736, 4.485, 18.87], [4.384, 5.967, 21.105], [2.633, 8.455, 22.876], [4.642, 1.956, 17.185], [3.386, 10.12, 12.073], [0.639, 7.197, 14.764], [7.57, 2.382, 16.932], [0.729, 4.424, 11.446], [4.692, 5.262, 14.862], [2.027, 0.155, 13.881], [10.45, 9.673, 17.164], [0.107, 10.44, 15.11], [1.183, 7.778, 9.799], [9.406, 0.99, 13.988], [3.882, 7.917, 11.974], [9.411, 7.92, 15.774], [7.518, 7.571, 17.241], [5.145, 7.939, 14.575], [8.123, 7.501, 13.479], [8.222, 4.464, 14.501]]}, "structure_after_r2SCAN": {"cell_angstrom": [10.5, 10.5, 28.0], "elements": "Si O O O O O Si Si Si O O Si O O O O Si O Si O O Si Si O O O Si O O Si O O Si Si O Si O Si O O Si Si Si O O O O O Si O O O O O O O O O Si O O O Si O Si O Si O O O Si O Hf Hf Hf O O O O O O O O O O O O Hf Hf Hf O O Hf Hf Hf O Hf Hf O Hf Hf O O O O O Hf O O O Hf Hf O Hf O O O Hf O Hf O O O O O O O O Hf O O O O O O Hf Hf Hf O Hf O O O O O O Sc O O Ca Ca Ca O Ca Sc Ca O O O O Ca", "tags": "11100010111010010101100000010100011110001100100101010010101101101001010122221122211221111112112221212121112211112111221221111222221221212221112211111111111111111", "positions_angstrom": [[9.769, 4.115, 10.844], [7.444, 1.092, 12.916], [6.407, 8.517, 9.359], [1.648, 9.165, 5.448], [3.771, 7.743, 5.07], [7.476, 1.032, 5.711], [3.678, 0.647, 10.873], [8.667, 5.42, 8.124], [9.21, 8.109, 12.197], [0.395, 0.976, 12.536], [8.51, 4.451, 11.86], [5.131, 8.196, 5.857], [0.259, 7.798, 12.396], [7.151, 5.95, 8.004], [3.136, 3.356, 7.013], [8.877, 9.723, 12.273], [9.757, 3.975, 6.102], [10.047, 2.532, 10.526], [4.71, 3.02, 6.985], [4.767, 1.842, 11.106], [1.79, 4.474, 9.095], [0.182, 9.459, 6.064], [2.316, 7.725, 5.766], [6.136, 0.165, 7.733], [9.752, 8.157, 5.727], [8.655, 4.036, 7.29], [6.038, 0.501, 6.174], [2.592, 7.969, 14.102], [9.465, 2.635, 5.296], [2.232, 4.799, 10.662], [4.958, 1.707, 6.047], [1.26, 6.576, 5.347], [10.224, 6.617, 5.912], [7.039, 7.855, 10.692], [2.238, 1.485, 10.74], [6.879, 4.835, 11.621], [6.5, 8.953, 11.851], [5.891, 5.716, 7.015], [1.317, 1.88, 8.315], [0.708, 3.971, 6.819], [4.953, 3.139, 10.142], [3.864, 8.377, 15.04], [0.189, 0.71, 8.474], [9.818, 6.382, 7.483], [2.313, 5.125, 15.106], [0.458, 9.828, 7.64], [9.933, 0.17, 5.348], [6.178, 4.528, 12.997], [9.016, 1.282, 6.064], [3.684, 4.044, 10.656], [6.062, 6.858, 5.841], [0.165, 0.163, 9.987], [9.345, 1.273, 7.685], [4.539, 5.926, 7.907], [3.467, 7.775, 9.661], [2.402, 7.455, 7.376], [9.291, 5.037, 9.58], [9.585, 5.311, 5.174], [0.618, 1.369, 11.039], [6.482, 6.379, 11.072], [4.741, 8.423, 7.428], [7.052, 0.332, 10.282], [5.976, 10.118, 9.231], [5.104, 2.772, 8.53], [7.382, -0.073, 11.857], [5.697, 9.625, 5.351], [1.774, 3.389, 7.884], [2.467, 6.232, 11.308], [5.662, 4.224, 6.416], [6.352, 3.895, 10.412], [3.788, 7.325, 8.183], [4.412, 10.41, 9.597], [4.379, 4.35, 22.055], [7.879, 9.603, 22.073], [6.129, 1.686, 20.958], [7.879, 0.571, 20.681], [5.741, 9.56, 17.947], [6.182, 4.268, 18.672], [6.131, 8.309, 22.442], [4.38, 3.098, 20.47], [7.883, 8.352, 20.488], [6.628, 5.792, 15.281], [1.052, 7.147, 16.514], [6.127, 5.498, 22.488], [6.126, 0.252, 22.494], [8.677, 7.798, 10.641], [6.252, 1.762, 18.796], [0.94, 3.452, 15.238], [3.966, 8.622, 18.354], [6.328, 5.75, 17.32], [6.019, 7.127, 18.834], [4.379, 0.57, 20.673], [9.636, 6.293, 16.807], [1.043, 3.109, 18.452], [4.379, 9.605, 22.07], [0.879, 0.572, 20.674], [0.879, 4.352, 22.06], [7.839, 3.021, 18.293], [4.381, 8.35, 20.487], [6.612, 0.508, 16.749], [7.878, 4.35, 22.059], [10.134, 5.236, 14.898], [2.629, 0.255, 22.491], [1.056, 2.057, 16.779], [7.056, 9.765, 15.236], [0.593, 4.671, 17.221], [2.631, 6.94, 20.967], [9.626, 3.058, 22.434], [9.656, 2.292, 18.824], [9.841, 2.628, 14.433], [4.478, 3.211, 18.335], [2.546, 5.835, 17.129], [9.632, 8.311, 22.444], [7.622, 8.56, 18.467], [8.242, 4.833, 17.338], [2.423, 2.076, 14.757], [7.88, 5.826, 20.675], [9.628, 1.689, 20.962], [8.304, 10.208, 17.652], [9.631, 6.942, 20.968], [2.631, 5.499, 22.488], [3.727, 9.987, 15.305], [2.553, 9.828, 17.709], [9.424, 7.416, 18.562], [2.739, 1.866, 18.732], [2.63, 3.059, 22.426], [0.874, 3.098, 20.476], [9.63, 0.254, 22.495], [2.629, 1.688, 20.957], [7.879, 3.099, 20.473], [4.513, 4.864, 16.834], [9.629, 5.499, 22.488], [0.881, 5.823, 20.674], [3.938, 7.565, 16.498], [0.88, 8.349, 20.486], [7.274, 7.795, 14.831], [0.879, 9.605, 22.069], [6.13, 6.941, 20.967], [6.128, 3.057, 22.427], [2.87, 1.008, 16.524], [2.82, 7.031, 18.797], [2.732, 4.332, 18.493], [4.38, 5.824, 20.67], [2.629, 8.311, 22.44], [4.647, 1.816, 16.783], [3.404, 9.99, 11.939], [0.76, 6.898, 14.425], [7.533, 2.264, 16.438], [0.761, 4.467, 11.426], [4.601, 5.014, 14.503], [2.027, -0.059, 13.687], [10.627, 9.356, 17.019], [0.214, 10.274, 15.028], [1.283, 7.851, 10.219], [9.407, 0.742, 13.949], [4.109, 7.829, 11.944], [9.435, 7.693, 15.339], [7.532, 7.413, 16.838], [5.162, 7.832, 14.202], [8.195, 7.277, 13.118], [8.089, 4.056, 14.447]]}, "run_times": ["melt and quench of 2 cells with the learned potential PET-MAD, 64 runs (161 atoms): 2,062 to 7,058 s each on 4 vCPUs (AMD EPYC, Intel Xeon).", "r²SCAN relaxation, 128 runs (161 atoms): 92 to 856 s each on 16 vCPUs (AMD EPYC, Intel Xeon).", "HSE06 single point, 4 runs (161 atoms): 427 to 442 s each on 16 vCPUs (AMD EPYC)."]}